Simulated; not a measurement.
{"formula": "MgGa2SiN4", "space_group": "I-42m", "property": "point defect", "of": {"defect": "O on N's site"}, "method": {"name": "r²SCAN supercell at one k-point, searched from several starting structures in PBEsol, corrected for its size, and set against HSE06's band edges", "program": "VASP 6.6.1, with our DFT code for the band edges and the permittivity, and pydefect 0.10.1 for the correction", "known_error": "Twenty donors' levels were 0.15 eV from measured ones on average, but the seven deeper than 0.1 eV were 0.4 off and the worst 1.4; formation energies were 0.5 eV off for Schottky and Frenkel pairs, nearly all in halides, and a like calculation of neutral oxygen vacancies was 0.8 eV off."}, "notes": ["Charges from +1 to −1 were calculated, in a supercell of 80 atoms whose images lie 9.6 Å apart. There, at one mean-value k-point, away from Γ, VASP relaxed eleven defect structures with PBEsol, and then, with r²SCAN, the best at each charge that the defect held. A relaxation stops, often at its first step in the second functional, once it is predicted to gain under 4 meV more in the first or 8 meV in the second, and that gain is counted. One that runs out of steps may have up to 50 meV left. The size correction (after Kumagai and Oba) uses a static permittivity of 8.8 to 9.5 by axis.", "The remaining notes are on the crystal's structure and ground state.", "The gap in r²SCAN is typically 20 to 30% too narrow, by our tests."], "caution": "Some of these results are doubtful; see the notes after them.", "values": {"host_band_gap_eV": 4.19, "stable_charges": [1, 0], "further_charges_may_be_stable": true, "transition_levels": [{"charges": "+1/0", "above_valence_band_eV": null, "below_conduction_band_eV": null}], "formation_energy_with_fermi_level_at_valence_band_top_eV": {"+1": -1.66, "0": null, "-1": 6.71}, "formation_energy_with_fermi_level_in_mid_gap_eV": 0.44, "growth_for_these_energies": {"favours_the_defect": "most", "chemical_potentials_from_elements_at_0_K_eV": {"O": -4.33, "N": -1.31}, "in_equilibrium_with": ["the phases into which the crystal would decompose, in its place", "elemental Ga", "solid GaN from the Materials Project", "solid MgSiN₂ from the Materials Project", "solid MgO from the Materials Project", "solid Si₃N₄ from the Materials Project"]}, "unpaired_electrons": {"+1": 0, "0": 1}}, "structure": {"cell": {"a": 4.538, "c": 8.505}, "sites": [["Mg", "2a", 0, 0, 0], ["Ga", "4d", 0, 0.5, 0.25], ["Si", "2b", 0, 0, 0.5], ["N", "8i", 0.2211, 0.2211, 0.3793]], "relaxed_in": "r²SCAN", "starting_structure": "a calculated one from the Alexandria database"}, "ground_state": {"method": "r²SCAN", "program": "our DFT code", "energy_above_hull_meV_per_atom": 29, "magnetic_order": "none"}, "notes_on_the_results": {"notes": ["Aligned by the mean electrostatic potential, HSE06's valence-band top lies 0.64 eV below r²SCAN's, and its conduction-band bottom 0.23 eV above r²SCAN's, whose gap is 3.32 eV with the supercell's settings. Unless it is said below, a deep level stays put while those edges move, so its depth changes by that edge's shift.", "It isn't known whether the defect can turn negative.", "At a charge of +1, it has 1 Si at 1.77 Å, 2 Ga at 2.06 Å and 1 Mg at 2.09 Å, where N had 1 Si at 1.75 Å, 2 Ga at 1.95 Å and 1 Mg at 2.06 Å. At a charge of 0 the defect has the localised electron. 37% of its orbital is on one Ga, with 14% on one O and 23% in all on three N nearby. The Ga's 3 bonds to N, of 1.92 Å, lengthen by 0.06 Å, and its bond to O, of 2.06 Å, lengthens by 0.35 Å.", "At a charge of −1 it or the atoms near it can rearrange, but the best such structure that was found misses being stable by 0.20 eV where it comes nearest: it has 1 Si at 1.62 Å and 1 Mg at 1.89 Å, where N had 1 Si at 1.75 Å, 2 Ga at 1.95 Å and 1 Mg at 2.06 Å (of which 2 Ga are now 2.27 to 2.40 Å away), and lies 0.7 Å off the site.", "These energies put the crystal 29 meV per atom above its competing phases of other formulas, which is within the functional's error, so it is taken as level with them, which narrows the chemical potentials' range or fixes them.", "The following capture's numbers are only for information, and aren't settled, since the energy of one of its two charges isn't. At a charge of 0 the defect can capture a hole from the valence-band top, which frees 3.97 eV. The atoms then move, by 2.1 amu^½ Å in mass-weighted distance, and give 1.02 eV to phonons, so the emission peaks at 2.95 eV. Of that relaxation, 0.20 eV is the correction for the cell's size, mostly for the ions' polarisation beyond it. The motion and its forces are only those within the cell. By the forces that set off that motion, the phonons' mean energy is 61 meV, and so the Huang–Rhys factor is 17. That makes the band 0.59 eV wide at half its height in the cold, and 0.65 eV at 300 K. The two states' parabolas cross 2.1 eV up, which is the classical barrier to capture without light. Any error in HSE06's gap passes into these energies.", "At a charge of −1 the extra electrons spread widely from each of the search's usual starting structures that settled in PBEsol, whose conduction band lies too low. So four distorted starting structures were relaxed again at a k-point where that band lies 0.91 eV higher. The lowest structure that kept those electrons localised was relaxed in r²SCAN at the usual k-point, and kept them there too.", "At a charge of 0 the electron is loosely trapped. In our tests such ones came out up to 1.1 eV deeper than in HSE06, so that charge's energy and levels aren't settled.", "These numbers aren't settled, and are only for information. With the Fermi level at the valence-band top, the formation energy came out at 2.32 eV at a charge of 0. A localised carrier's energy is from an orbital of the distorted cell without it, and moves with its band edge from r²SCAN to HSE06. Counted from the valence-band top, the runs put the level (+1/0) at 3.98 eV.", "N₂ and O₂ are taken as no richer than at 1000 K and 1 bar, and all else is at 0 K. With the Fermi level less than 1.66 eV above the valence-band top its energy is below zero, so it would form until it had pushed the Fermi level back.", "Only the nearest neighbours are listed, so longer bonds may be left out. HSE06 often makes so wide a gap too narrow, by a few tenths of an eV or, in the widest, by over 2 eV, so levels may lie further from one edge or both than is given, and one just inside the true gap may be missed. The edges' error also passes into the formation energies of charged states, and of those with a shallow or localised carrier."]}, "run_times": {"this_property": ["Our DFT code, r²SCAN single point (8 atoms, 5×5×5 k-mesh): 7 s on 4 vCPUs (AMD EPYC).", "Our DFT code, HSE06 single point with band energies (8 atoms, 75 k-points, bands at 3 k-points): 24 s on 16 vCPUs (AMD EPYC).", "Our DFT code, r²SCAN single point with band energies (8 atoms, 245 k-points, bands at 4 k-points): 8 s on 4 vCPUs (AMD EPYC).", "Our DFT code, r²SCAN DFPT Γ-point phonons, permittivity and Born charges with their ground state (8 atoms, 5×5×5 k-mesh, further k-points of its own for the field's response): 4 s on one H100 GPU.", "pydefect, finite-size charge corrections, 14 runs: 2 to 3 s each on 4 vCPUs (Intel Xeon), summing to 30 s.", "Its runs, timed or not, include those on the perfect crystal, and any on an element, but not those behind its hull of competing phases."]}}